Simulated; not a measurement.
{"formula": "Ti2Pt2GaAl", "space_group": "P-6m2", "property": "orbital make-up of the electronic states", "method": {"name": "r²SCAN, with Löwdin's projections of the states", "program": "our DFT code", "known_error": "In our tests on 61 crystals, our DFT code and VASP agreed within 0.05 eV on a centre and 1 point on a share nine times in ten, but another choice of orbitals often changes a share by 10 to 60% of itself, and typically moves a centre by 0.1 eV, or by 0.3 for an early metal's d and 0.7 for a metal's p."}, "notes": ["Our DFT code projects the states on free atoms' orbitals, made orthogonal by Löwdin's method, and our own script averages over energy, so counts and shares are approximate.", "A shell's centre is the mean energy of the middle 80% of its filled states, over all its element's atoms, and its marks are the means around their 10% and 90% points. Its count includes its share of the bonds, so a formally empty shell has one too.", "Energies are from the Fermi level, and states are counted down to −12 eV, or −17 for Ti 3d, Ga 4s, Ga 4p and Al 3p. A shell may have gaps between its marks, so its centre is a mean and needn't be a level. Weight in a distant band can pull a mark far out, and the centre too.", "Densities of states are of both spins, and are converged to about 5%, except beside narrow peaks and in dips. Those at the Fermi level are averaged over about 0.1 eV, so beside a steep edge they take in its tail.", "The rest of the states lies in shells that aren't named, such as most elements' outer s, or in no orbital, as between the atoms. Most metals' empty p shells aren't projected on, so their neighbours' counts and shares take in part of that weight.", "These states are calculated without spin–orbit coupling, which would split Pt 5d.", "The remaining notes are on the crystal's structure and ground state.", "r²SCAN can give a metal moments that are too large, or that the real one lacks, and can choose the wrong order."], "values": {"filled_shells": {"Ti 3d": {"electrons_per_atom": 2.8, "centre_eV": -2.1, "lower_mark_eV": -5.6, "upper_mark_eV": -0.4}, "Pt 5d": {"electrons_per_atom": 8.9, "centre_eV": -4.2, "lower_mark_eV": -5.7, "upper_mark_eV": -2.4}, "Ga 4s": {"electrons_per_atom": 1.2, "centre_eV": -7.53, "lower_mark_eV": -9.6, "upper_mark_eV": -2.3}, "Ga 4p": {"electrons_per_atom": 2.5, "centre_eV": -3.8, "lower_mark_eV": -7.0, "upper_mark_eV": -0.8}, "Al 3p": {"electrons_per_atom": 2.5, "centre_eV": -3.54, "lower_mark_eV": -7.0, "upper_mark_eV": -0.7}}, "states_at_the_fermi_level_per_eV_per_atom": 0.41, "mean_states_per_eV_per_atom_in_ranges_from_the_fermi_level": {"−1.5 to 0 eV": 0.58, "−0.3 to 0 eV": 0.49, "0 to 0.3 eV": 0.61, "0 to 1.5 eV": 0.91}, "shares_at_the_fermi_level_percent": {"Ti 3d": 62, "Pt 5d": 15, "Ga 4p": 8, "Al 3p": 7, "Ga 4s": 1, "the rest": 7}, "states_at_the_fermi_level_per_eV_per_atom_of_its_element": {"Ti 3d": 0.77, "Pt 5d": 0.18, "Ga 4s": 0.015, "Ga 4p": 0.21, "Al 3p": 0.18}}, "structure": {"cell": {"a": 4.38, "c": 5.526}, "sites": [["Ti", "2g", 0, 0, 0.2562], ["Pt", "1c", "1/3", "2/3", 0], ["Pt", "1f", "2/3", "1/3", 0.5], ["Ga", "1d", "1/3", "2/3", 0.5], ["Al", "1e", "2/3", "1/3", 0]], "relaxed_in": "r²SCAN", "starting_structure": "a calculated one from the Open Quantum Materials Database"}, "ground_state": {"method": "r²SCAN", "program": "our DFT code", "energy_above_hull_meV_per_atom": 13, "magnetic_order": "antiferromagnetic"}, "notes_on_the_results": {"notes": ["Within 1.5 eV of the Fermi level the density of states, per eV and atom and averaged over about 0.1 eV, is highest (1.16) at the upper end of that range. Within 1.5 eV of the Fermi level it is lowest (0.40) at −0.05 eV."]}, "run_times": {"this_property": ["Our DFT code, r²SCAN single point with density of states (12 atoms, 324 k-points, 1,734-point k-mesh for the density of states, spin-polarised): 79 s on 16 vCPUs (AMD EPYC)."]}}